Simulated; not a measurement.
{"property": "migration barrier of a dopant or an impurity", "host": "HfSiO4", "host_structure": "zircon-type", "guest": "In", "defect": "interstitial In", "charge": 1, "unpaired_electrons": 0, "choice_of_charge": "A rough first look in r²SCAN tried the charges +3 and +1. This one was taken as the lowest of those over part of the gap. It needn't be the stable one at a given Fermi level.", "definition": "The highest point of the lowest path that was found on which the guest can travel without end in at least one direction, counted from the defect's lowest form (a form is a relaxed local minimum), at a fixed charge and spin. As for diffusion in equilibrium, the path needn't pass through that form, though a guest that starts there has to get out of it first. The guest may take a host atom's site while that atom stays beside it (within 3.3 Å for the lowest form, unless the path has a lower one, and about 4.7 Å on the way, or 0.3 Å more in the larger cell). It leaves out the energy to form the defect, and any trapping at others.", "method": "Plane-wave PAW DFT in our DFT code, on the host's r²SCAN lattice, with the supercell fixed and all atoms free. Forms were relaxed from many starts and joined by climbing-image elastic bands, in r²SCAN at 420 eV, in 96 sites with one mean-value k-point. The search then went on from its low forms and hops in 324 sites with the Γ point. In all it took 124 relaxations and 97 bands in r²SCAN. r²SCAN's barrier is from single points on the deciding structures, at 520 eV with one mean-value k-point. HSE06's adds to each of those the change from r²SCAN to HSE06 in the 96-site cell, where both relaxed the forms and the bands. HSE06 had no search of its own. The barrier has no spin polarisation. Single points at 420 eV, with the searches' k-points, then tested the lowest form and the highest saddle against r²SCAN's triplet and, if that lay under 2.5 eV above, against a start with opposite spins. Warnings about magnetism can come from those. A charged cell has a uniform background, and no correction, which would nearly cancel in a barrier. There is no zero-point, thermal, spin–orbit or added dispersion term.", "known_errors": "Against measured barriers of interstitials, r²SCAN missed 13 in covalent semiconductors, mostly silicon, by 0.11 eV on average (at worst 0.75 too low); 5 of H, Li and He in TiO₂, SnO₂ and In₂O₃ by 0.42 eV on average (at worst 1.15 too low); and 10 loosely measured ones, most in nitrides, by 0.43 eV on average (at worst 1.15 too low). HSE06 did about as well. None was of a halogen or in HfO₂, ZrO₂ or Al₂O₃, and a measured barrier can include trapping or be along a harder direction. The search can miss a lower form or path. A second one, with other random starts and twice the effort, moved 3 of 97 barriers by over 0.1 eV. VASP, on the same structures, came within 0.02 eV of 18 r²SCAN barriers of closed-shell defects in hosts with a gap, on average, and 0.11 at worst.", "migration_barrier_eV": {"r2SCAN": 0.17, "HSE06": 0.28}, "r2SCAN_barrier_is_for_travel": "along [0 0 1]", "directions": {"about": "These are r²SCAN's as relaxed, and those by extent count from form A. Directions and planes are in the conventional cell, and stand for their equivalents, which together may span more dimensions than one path does. All but the lowest had a lighter search, and so are upper bounds.", "r2SCAN_barriers_by_extent_of_travel_eV": {"along [0 0 1]": 0.17, "in all three dimensions": 1.64}}, "path": {"about": "Structures and energies here are r²SCAN's as relaxed, before the final single points, and energies count from form A. A letter stands for all of a form's copies by symmetry, and a hop may be taken either way. Up to five of the lowest forms are listed, with those on the path. Other atoms than those named may lie well off their sites.", "forms": {"A": {"r2SCAN_energy_eV": 0.0, "is": "In between the sites. Nearest to the guest are 4 O at 2.17 to 2.32 Å, 2 O at 2.59 Å, 2 Si at 2.69 Å and 1 Hf at 2.71 Å."}, "B": {"r2SCAN_energy_eV": 0.06, "is": "In between the sites, with a displaced O atom 2.5 Å from it. Nearest to the guest are 1 O at 2.02 Å and 2 O at 2.30 to 2.45 Å."}, "C": {"r2SCAN_energy_eV": 0.43, "is": "In 0.7 Å from a site of Hf, with a displaced Hf atom 2.6 Å from it. Nearest to the guest are 2 O at 2.01 Å and 2 O at 2.29 to 2.30 Å."}, "D": {"r2SCAN_energy_eV": 0.76, "is": "In between the sites. Nearest to the guest are 5 O at 1.96 to 2.37 Å."}}, "hops": [{"hop": 1, "between": ["A", "A"], "largest_moves": "In by 1.5 Å", "r2SCAN_energies_along_it_eV": [0.0, 0.04, 0.17, 0.04, 0.0], "is_the_highest": true}], "a_sequence_of_hops_that_repeats": [1], "at_the_highest_saddle": "Nearest to the guest are 4 O at 2.17 to 2.35 Å, 1 Si at 2.61 Å, 1 Hf at 2.64 Å and 2 O at 2.70 Å."}, "r2SCAN_as_relaxed_by_sites_in_the_supercell_eV": {"96": 0.14, "324": 0.17, "96, for the larger cell's form and saddle": 0.14}, "structures": {"about": "The cells are the host's r²SCAN ones. The atoms are those within 4.5 Å of the guest, in Å from it, as r²SCAN relaxed them. The saddle needn't lie beside the lowest form.", "space_group": "I4_1/amd (141)", "conventional_cell_ang": [[6.582, 0.0, 0.0], [0.0, 6.582, 0.0], [0.0, 0.0, 5.971]], "supercell_ang": [[-9.872, 9.872, 8.957], [9.872, -9.872, 8.957], [9.872, 9.872, -8.957]], "lowest_form": ["In 0.00 0.00 0.00", "O -0.59 2.06 -0.33", "O -0.59 -2.06 0.33", "O -1.58 0.46 1.63", "O -1.58 -0.45 -1.64", "O 2.21 0.43 1.28", "O 2.21 -0.42 -1.29", "Si -1.80 1.85 0.75", "Si -1.80 -1.84 -0.76", "Hf 1.95 -1.72 0.77", "Hf 1.95 1.73 -0.78", "O 0.52 -1.60 2.57", "O 0.52 1.60 -2.58", "Hf -1.64 -1.74 2.26", "Hf -1.64 1.74 -2.27", "Si 1.84 1.66 2.25", "Si 1.84 -1.65 -2.26", "O -2.94 -1.72 0.34", "O -2.94 1.72 -0.35", "O 1.76 -2.84 -1.14", "O 1.76 2.84 1.14", "O 0.53 1.61 3.23", "O 0.53 -1.61 -3.24", "O -1.73 2.92 1.92", "O -1.73 -2.91 -1.93", "O 3.92 -1.69 0.36", "O 3.92 1.70 -0.37", "O 1.74 -3.75 1.16", "O 1.74 3.75 -1.17", "O 2.97 -1.74 2.69", "O 2.97 1.74 -2.69", "Hf -1.55 1.67 3.75", "Hf -1.55 -1.67 -3.76", "Si 1.70 -1.64 3.70", "O -1.56 -0.43 4.09", "Si 1.71 1.64 -3.71", "O -1.56 0.43 -4.10"], "highest_saddle": ["In 0.00 0.00 0.00", "O -1.84 0.52 -1.01", "O -0.52 1.85 1.01", "O 2.25 0.47 -0.48", "O -0.47 -2.25 0.48", "Si -1.84 1.85 0.00", "Hf 1.87 -1.87 0.00", "O 1.83 -0.48 1.92", "O 0.48 -1.83 -1.92", "O -1.53 -0.51 2.42", "O 0.51 1.53 -2.42", "Si -1.66 -1.87 1.51", "Si 1.87 1.66 -1.51", "Hf -1.66 -1.89 -1.52", "Hf 1.89 1.66 1.52", "O -2.84 -1.75 0.39", "O 1.75 2.84 -0.40", "O -2.93 1.72 1.15", "O -1.72 2.93 -1.15", "O 0.51 1.57 3.33", "O -1.57 -0.51 -3.34", "Hf -1.61 1.60 3.00", "Hf -1.60 1.61 -3.00", "Si 1.75 -1.71 2.98", "Si 1.71 -1.74 -2.99", "O 1.79 -2.94 1.91", "O 2.94 -1.79 -1.92", "O 1.72 -3.86 -0.41", "O 3.87 -1.72 0.41", "O -1.73 -2.97 2.67", "O 2.97 1.74 -2.68", "O -1.66 -3.88 -1.14", "O 3.88 1.66 1.13", "O 0.50 -1.73 4.02", "O 1.73 -0.49 -4.02", "O -3.68 -1.73 -1.92", "O 1.73 3.68 1.92"]}, "warnings_in_any_run_including_those_set_aside": {"cutoff_below_recommended": "The cutoff of 420 eV is below the recommended 500 eV.", "changed_orbitals": "An atom's p, d or f electrons moved to other orbitals or atoms between two SCF runs.", "barrier_in_doubt": "The path is highest at an end point, so it has no barrier, to the accuracy of force_tolerance.", "neb_end_point": "The last end point is at least 0.168 eV higher than another geometry on the same side of the energy maximum, so the barrier from this end point is underestimated.", "lost_moment": "An atom or the cell lost its initial magnetic moment."}, "run_times": ["a first look at one charge, with several r²SCAN relaxations side by side, in our DFT code (97 atoms): 377 s on 16 vCPUs (AMD EPYC).", "a stretch of the search, which is many r²SCAN relaxations and elastic bands, in our DFT code, 5 runs (97 to 325 atoms): 1,787 to 6,694 s each on 16 vCPUs (AMD EPYC).", "r²SCAN single point, in our DFT code, 2 runs (97 atoms): 25 s each on 16 vCPUs (AMD EPYC).", "r²SCAN single point, at the higher cutoff and on the finer mesh, in our DFT code, 3 runs (325 atoms): 157 to 171 s each on 16 vCPUs (AMD EPYC).", "relaxations in r²SCAN and then in HSE06, in our DFT code, 2 runs (97 atoms): 108 to 114 s each on 16 vCPUs (AMD EPYC).", "elastic bands in r²SCAN and then in HSE06, with their ends' relaxations, in our DFT code (97 atoms): 535 s on 16 vCPUs (AMD EPYC).", "HSE06 single point, in our DFT code (97 atoms): 65 s on 16 vCPUs (AMD EPYC).", "r²SCAN single points that test a closed shell against spin-polarised states, in our DFT code (325 atoms): 606 s on 16 vCPUs (AMD EPYC).", "r²SCAN and HSE06 single points that test a closed shell against spin-polarised states, in our DFT code, 2 runs (97 atoms): 239 to 441 s each on 16 vCPUs (AMD EPYC)."]}